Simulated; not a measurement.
{"series": "Ne through openings in monolayer 1H-MoS₂", "what_changes": "the opening", "about": "These values are gathered from the members' own records, and the series may have further members that aren't given here. A pair of members is compared in the methods that have both. The methods disagree on it if two put it in opposite orders, each by more than any stated margin, and it's otherwise too close to tell if one is within that margin. Signs are counted likewise. A percentage is null where the mean size is within the margin. Agreement between methods doesn't show that they're right.", "quantities": [{"quantity": "the highest saddle on the lowest way through that was found, over the free gas and the empty sheet (negative where it's no barrier to a molecule that comes from the gas), in eV", "methods_and_checks": ["Plane-wave PAW DFT in VASP 6.6.1, on a neutral, free-standing sheet. r²SCAN+rVV10 (in TaS₂ and NbS₂, rev-vdW-DF2) relaxed the minima and paths, which the learned potential PET-MAD-S 1.6 proposed, and the other functionals are single points at its structures. Energies are static, with no zero-point terms. This kind missed four of its five marks against measurements, in r²SCAN+rVV10, one of them only for want of two rates. The barriers out of bilayer silica's cage for Ar, Kr and Xe are 1% under, 11% over and 22% over those that we infer from release temperatures on Ru (Zhong et al., Adv. Funct. Mater. 29, 1806583), so their rise from Ar to Xe is 57% too steep. Ten wells on graphene are 19% deeper in all than values scaled from graphite's, and neon's twice as deep. Three wells' heights are within 4%. Of twelve measured limits on rates through perfect sheets, ten are met, and for two we have no rate. We found no measured barrier for a known vacancy, boundary or hole, so those are unchecked. The search can miss a lower path or minimum. Eight random cases were searched again, harder and from another seed: seven gave the same within 2 meV, and one a top 16% higher. In cells 1.8 times as large, three cases on graphene and h-BN had tops and wells within 7%. The other functionals are at the main one's lattice constant, so part of their spread is strain. In graphene and h-BN, RPBE gains about 0.8 eV for each Å by which the sheet's bonds lengthen in all, which can be most of a low barrier, and rev-vdW-DF2 a third of that. On the chalcogenides that turns the relaxations' noise into up to 0.01 eV, or all of helium's well. "], "members": [{"member": "O in place of one S of the upper face", "note": "In r²SCAN+rVV10 the cell's moment at the top isn't that of the empty sheet and the free gas, so the top and any rate assume that the spin changes freely on the way.", "r²SCAN+rVV10": 8.43, "HSE06+D3(BJ)": 8.3, "rev-vdW-DF2": 8.43, "RPBE+D3(0)": 8.72}, {"member": "Re in place of one Mo", "r²SCAN+rVV10": 7.75, "HSE06+D3(BJ)": 8.05, "rev-vdW-DF2": 7.77, "RPBE+D3(0)": 8.25}, {"member": "a 21.8° tilt boundary of pentagons and heptagons, with S–S bonds", "note": "A run on the finer k-mesh gave no result, so all values are from the coarser one.", "r²SCAN+rVV10": 3.63, "HSE06+D3(BJ)": 3.68}, {"member": "no defect", "r²SCAN+rVV10": 8.08, "HSE06+D3(BJ)": 8.51, "rev-vdW-DF2": 8.06, "RPBE+D3(0)": 8.57}, {"member": "one Mo vacancy", "r²SCAN+rVV10": 2.37, "HSE06+D3(BJ)": 2.23, "rev-vdW-DF2": 2.39, "RPBE+D3(0)": 2.68}, {"member": "one S vacancy in the upper face", "r²SCAN+rVV10": 8.12, "HSE06+D3(BJ)": 8.3, "rev-vdW-DF2": 8.14, "RPBE+D3(0)": 8.64}, {"member": "two S vacancies, one in each face and as close as they can be", "note": "In r²SCAN+rVV10 the cell's moment at the top isn't that of the empty sheet and the free gas, so the top and any rate assume that the spin changes freely on the way.", "r²SCAN+rVV10": 6.04, "HSE06+D3(BJ)": 5.49, "rev-vdW-DF2": 6.68, "RPBE+D3(0)": 6.87}, {"member": "two neighbouring S vacancies in the upper face", "r²SCAN+rVV10": 7.32, "HSE06+D3(BJ)": 7.31, "rev-vdW-DF2": 7.22, "RPBE+D3(0)": 7.5}, {"member": "a vacancy of one Mo and three of its S neighbours (cut from the upper face)", "r²SCAN+rVV10": 2.6, "HSE06+D3(BJ)": 2.48, "rev-vdW-DF2": 2.76, "RPBE+D3(0)": 2.92}, {"member": "a vacancy of one Mo and all its six S neighbours", "r²SCAN+rVV10": 0.38, "HSE06+D3(BJ)": 0.37, "rev-vdW-DF2": 0.41, "RPBE+D3(0)": 0.45}], "agreement": {"margin": 0.05, "all methods": {"on_each_member's_sign": {"agree": 10, "disagree": 0}, "on_each_pair's_order": {"agree": 42, "disagree": 2, "too_close_to_tell": 1}}, "HSE06+D3(BJ) against r²SCAN+rVV10": {"on_each_member's_sign": {"agree": 10, "disagree": 0}, "on_each_pair's_order": {"agree": 42, "disagree": 1, "too_close_to_tell": 2}, "mean_difference": 0.0, "mean_absolute_difference_as_percent_of_the_mean_size": 3.5, "mean_absolute_difference_in_changes_between_members_as_percent_of_their_mean_size": 9.1}, "rev-vdW-DF2 against r²SCAN+rVV10": {"on_each_member's_sign": {"agree": 9, "disagree": 0}, "on_each_pair's_order": {"agree": 35, "disagree": 0, "too_close_to_tell": 1}, "mean_difference": 0.0856, "mean_absolute_difference_as_percent_of_the_mean_size": 2.0, "mean_absolute_difference_in_changes_between_members_as_percent_of_their_mean_size": 5.7}, "RPBE+D3(0) against r²SCAN+rVV10": {"on_each_member's_sign": {"agree": 9, "disagree": 0}, "on_each_pair's_order": {"agree": 35, "disagree": 0, "too_close_to_tell": 1}, "mean_difference": 0.39, "mean_absolute_difference_as_percent_of_the_mean_size": 6.9, "mean_absolute_difference_in_changes_between_members_as_percent_of_their_mean_size": 7.5}}}, {"quantity": "the lowest unbonded minimum that was found at the opening before any hump of the way through, from above, over the free gas and the empty sheet (negative where it binds), in eV", "methods_and_checks": ["Plane-wave PAW DFT in VASP 6.6.1, on a neutral, free-standing sheet. r²SCAN+rVV10 (in TaS₂ and NbS₂, rev-vdW-DF2) relaxed the minima and paths, which the learned potential PET-MAD-S 1.6 proposed, and the other functionals are single points at its structures. Energies are static, with no zero-point terms. This kind missed four of its five marks against measurements, in r²SCAN+rVV10, one of them only for want of two rates. The barriers out of bilayer silica's cage for Ar, Kr and Xe are 1% under, 11% over and 22% over those that we infer from release temperatures on Ru (Zhong et al., Adv. Funct. Mater. 29, 1806583), so their rise from Ar to Xe is 57% too steep. Ten wells on graphene are 19% deeper in all than values scaled from graphite's, and neon's twice as deep. Three wells' heights are within 4%. Of twelve measured limits on rates through perfect sheets, ten are met, and for two we have no rate. We found no measured barrier for a known vacancy, boundary or hole, so those are unchecked. The search can miss a lower path or minimum. Eight random cases were searched again, harder and from another seed: seven gave the same within 2 meV, and one a top 16% higher. In cells 1.8 times as large, three cases on graphene and h-BN had tops and wells within 7%. The other functionals are at the main one's lattice constant, so part of their spread is strain. In graphene and h-BN, RPBE gains about 0.8 eV for each Å by which the sheet's bonds lengthen in all, which can be most of a low barrier, and rev-vdW-DF2 a third of that. On the chalcogenides that turns the relaxations' noise into up to 0.01 eV, or all of helium's well. "], "members": [{"member": "O in place of one S of the upper face", "r²SCAN+rVV10": -0.076, "HSE06+D3(BJ)": -0.053, "rev-vdW-DF2": -0.055, "RPBE+D3(0)": -0.049}, {"member": "Re in place of one Mo", "r²SCAN+rVV10": -0.053, "HSE06+D3(BJ)": -0.046, "rev-vdW-DF2": -0.035, "RPBE+D3(0)": -0.036}, {"member": "a 21.8° tilt boundary of pentagons and heptagons, with S–S bonds", "r²SCAN+rVV10": -0.068, "HSE06+D3(BJ)": -0.047, "rev-vdW-DF2": -0.043, "RPBE+D3(0)": -0.039}, {"member": "no defect", "r²SCAN+rVV10": -0.054, "HSE06+D3(BJ)": -0.047, "rev-vdW-DF2": -0.037, "RPBE+D3(0)": -0.038}, {"member": "one Mo vacancy", "r²SCAN+rVV10": -0.053, "HSE06+D3(BJ)": -0.048, "rev-vdW-DF2": -0.035, "RPBE+D3(0)": -0.035}, {"member": "one S vacancy in the upper face", "r²SCAN+rVV10": -0.087, "HSE06+D3(BJ)": -0.064, "rev-vdW-DF2": -0.052, "RPBE+D3(0)": -0.053}, {"member": "two S vacancies, one in each face and as close as they can be", "r²SCAN+rVV10": -0.085, "HSE06+D3(BJ)": -0.064, "rev-vdW-DF2": -0.052, "RPBE+D3(0)": -0.052}, {"member": "two neighbouring S vacancies in the upper face", "r²SCAN+rVV10": -0.083, "HSE06+D3(BJ)": -0.059, "rev-vdW-DF2": -0.047, "RPBE+D3(0)": -0.048}, {"member": "a vacancy of one Mo and three of its S neighbours (cut from the upper face)", "r²SCAN+rVV10": -0.089, "HSE06+D3(BJ)": -0.071, "rev-vdW-DF2": -0.049, "RPBE+D3(0)": -0.048}, {"member": "a vacancy of one Mo and all its six S neighbours", "r²SCAN+rVV10": -0.082, "HSE06+D3(BJ)": -0.056, "rev-vdW-DF2": -0.051, "RPBE+D3(0)": -0.058}], "agreement": {"margin": 0.02, "all methods": {"on_each_member's_sign": {"agree": 10, "disagree": 0}, "on_each_pair's_order": {"agree": 0, "disagree": 0, "too_close_to_tell": 45}}, "HSE06+D3(BJ) against r²SCAN+rVV10": {"on_each_member's_sign": {"agree": 10, "disagree": 0}, "on_each_pair's_order": {"agree": 4, "disagree": 0, "too_close_to_tell": 41}, "mean_difference": 0.0175, "mean_absolute_difference_as_percent_of_the_mean_size": 24.0, "mean_absolute_difference_in_changes_between_members_as_percent_of_their_mean_size": null}, "rev-vdW-DF2 against r²SCAN+rVV10": {"on_each_member's_sign": {"agree": 10, "disagree": 0}, "on_each_pair's_order": {"agree": 0, "disagree": 0, "too_close_to_tell": 45}, "mean_difference": 0.0274, "mean_absolute_difference_as_percent_of_the_mean_size": 37.5, "mean_absolute_difference_in_changes_between_members_as_percent_of_their_mean_size": null}, "RPBE+D3(0) against r²SCAN+rVV10": {"on_each_member's_sign": {"agree": 10, "disagree": 0}, "on_each_pair's_order": {"agree": 2, "disagree": 0, "too_close_to_tell": 43}, "mean_difference": 0.0274, "mean_absolute_difference_as_percent_of_the_mean_size": 37.5, "mean_absolute_difference_in_changes_between_members_as_percent_of_their_mean_size": null}}}]}